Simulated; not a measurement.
{"formula": "Ni0.762Co0.238Si2", "space_group": "Fm-3m", "property": "random alloy", "of": {"alloy": "Ni1-xCoxSi2", "x": 0.238}, "method": {"name": "r²SCAN on a special quasirandom cell of 63 atoms, at 0 K and without the entropy of mixing", "program": "The DFT code, and icet 4.0 for the arrangement", "known_error": "We have no test on such alloys, and in our tests on six alloys of two metals, the mixing energy missed the measured or fitted one by 17 meV per atom on average, and by 48 in Cu–Au."}, "notes": ["Neither end member was found to have moments, and the cell was calculated without spin.", "The distances are means over each shared site's 8 nearest atoms.", "The formation energy is relative to ferromagnetic fcc Co (lower in r²SCAN than its usual form), ferromagnetic fcc Ni and diamond Si.", "Our list of phases has no other structure of this formula, so none was compared.", "r²SCAN puts the magnetic metals Cr, Fe and Co too low in energy beside many of their compounds, so one that has been made can seem unstable, most of all where that element is among its competing phases. In our tests, the formation energies of CoSb, Co₂P, Zr₂Co, HfCo₂, FeGe, FeSi and Cr₃Si lay about 0.1 to 0.2 eV per atom above measured ones, but those of Pt's alloys with Cr or Fe (CrPt₃, FePt, FePt₃ and Fe₃Pt) lay about as far below."], "structure": {"cell": {"a": 5.348}, "sites": [[{"Ni": 0.762, "Co": 0.238}, "4a", 0, 0, 0], ["Si", "8c", 0.25, 0.25, 0.25]], "relaxed_in": "r²SCAN", "starting_structure": "one between the relaxed NiSi2 and CoSi2, both begun in the structure of NiSi2, which is a measured one from the Crystallography Open Database"}, "values": {"mixing_energy_meV_per_atom": -34.9, "interaction_parameter_eV_per_shared_site": -0.576, "formation_energy_eV_per_atom": -0.398, "density_g_per_cm3": 4.99, "volume_Å3_per_atom": 12.75, "volume_above_vegards_law_percent": -1.1, "mean_nearest_neighbour_distances_Å": {"Ni–Si": 2.32, "Co–Si": 2.3}}, "ground_state": {"method": "r²SCAN", "program": "dft", "energy_above_hull_meV_per_atom": 0}, "notes_on_the_results": {"notes": ["Among measured and predicted phases the hull is of NiSi2 (Fm-3m) and CoNiSi4 (R-3m), and lies 22 meV per atom below the end members in this structure, from which the mixing energy is taken. The alloy lies below that hull.", "The mixing energy takes the end members on the cell's own k-points, and would be −34.7 meV per atom with them on their usual meshes. In our tests on small cells of metals, the k-points left errors of up to 4 meV per atom in the mixing energy.", "The structure is the supercell's average, in NiSi2's symmetry, and the atoms lie up to 0.04 Å from its sites. A learned potential took the relaxation's first steps, and DFT finished it."]}, "run_times": {"this_property": ["r²SCAN single point, 10 runs (3 atoms): from 3 s (9×9×9 k-mesh, light settings) to 18 s (2,625 k-points) on 4 vCPUs, summing to 80 s.", "r²SCAN single point (63 atoms, 5×5×5 k-mesh): 12 min on 16 vCPUs (AMD EPYC).", "r²SCAN relaxation, 4 runs (3 atoms): from 6 s (1,024 k-points, 4 steps) to 27 s (5,488 k-points, 4 steps) on 4 vCPUs, summing to 50 s.", "r²SCAN relaxation (63 atoms, 60 k-points, 4 steps): 21 min on 16 vCPUs (AMD EPYC).", "r²SCAN single point with band energies, 2 runs (3 atoms): 3 s (10×10×10 k-mesh, bands at 177 k-points) and 4 s (11×11×11 k-mesh, bands at 182 k-points) on 4 vCPUs.", "The learned potential PET-OMat, first guess at the structure, which DFT may not use (3 atoms): 9 s on 4 vCPUs (AMD EPYC).", "The learned potential PET-MAD, relaxations of the shaken end members, with the choice of their supercell (63 atoms): 54 s on 4 vCPUs (AMD EPYC).", "icet and the learned potential PET-MAD, search for a special quasirandom structure, and its relaxation to start DFT from (63 atoms): 37 s on 4 vCPUs (AMD EPYC).", "Together these used 9.3 vCPU-hours.", "Its runs, timed or not, include those on its pure end members."]}}